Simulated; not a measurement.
{"formula": "FePd5", "space_group": "R32", "property": "magnetic moments under pressure", "method": {"name": "r²SCAN, from cells of slightly less and more volume with the shape and atoms relaxed, at 0 K", "program": "dft", "known_error": "In our tests of r²SCAN on three strongly magnetic metals, the net moment's fall with pressure was within 12% of the measured one in two of them, but three times too small in YFe₂, and in 29 crystals whose d ln m/d ln V was 1 or more, another meta-GGA found no magnetic order in half, and typically differed by a factor of two in the rest."}, "notes": ["The remaining notes are on the crystal's structure and ground state.", "r²SCAN puts the magnetic metals Cr, Fe and Co too low in energy beside many of their compounds, so one that has been made can seem unstable, most of all where that element is among its competing phases.", "r²SCAN can give a metal moments that are too large, or that the real one lacks, and can choose the wrong order."], "structure": {"cell": {"a": 4.75, "c": 13.456}, "sites": [["Fe", "3a", 0, 0, 0], ["Pd", "6c", 0, 0, 0.334], ["Pd", "9e", 0.3358, 0, 0.5]], "relaxed_in": "r²SCAN", "starting_structure": "a calculated one from the Alexandria database"}, "values": {"log_moment_slope_with_log_volume": 0.09, "hydrostatic_bulk_modulus_GPa": 185}, "ground_state": {"method": "r²SCAN", "program": "dft", "energy_above_hull_meV_per_atom": 39, "magnetic_order": "ferromagnetic"}, "notes_on_the_results": {"notes": ["With 2% less and more volume (steps of 0.02 in ln V), and the shape and atoms relaxed, in the same magnetic order, the pressure changes by +3.89 and −3.50 GPa, which is a bulk modulus of 185 GPa. Each 1% of volume changes a by 0.34% and c by 0.33%.", "The integral of the spin density's size, which is 0.91 μB per atom, changes by −0.19% when squeezed and by +0.17% when stretched, so d ln m/d ln V is 0.09. The net moment changes by −0.006 and +0.005 μB per formula unit.", "The remaining notes are on the crystal's structure and ground state.", "The crystal lies 39 meV per atom above another structure of this formula, one from Alexandria in space group Cmmm."]}, "run_times": {"this_property": ["r²SCAN relaxation in a fixed cell, 5 runs (6 atoms, 11×11×11 k-mesh, spin-polarised): from 10 s to 33 s (both of those: 1 step) on 16 vCPUs, summing to 1.8 min."]}}